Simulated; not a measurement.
{"material": "amorphous SiO₂/largely crystalline HfO₂ with an oxide layer of 50% Al and 50% Ra", "family": "dipole layers between amorphous silica and largely crystalline hafnia", "design": {"dopant": "Ra", "codopant": "Al", "share": 50}, "added_cations_1e14_per_cm2": {"Al": 3.63, "Ra": 3.63}, "method": "Learned potentials made this structure. NEP89 quenched the two films, and PET-MAD relaxed them, and then, with every mass set to 25 u, melted the middle of the stack at 5000 K, held it at 3200 K for 4.5 ps, cooled it to 1400 K in 9 ps and then to 100 K, and relaxed it. r²SCAN at 500 eV (PAW, Γ point, dipole correction) then relaxed it for up to 12 steps, towards 0.12 eV/Å. Atoms tagged 0 stayed where the potentials put them, and those tagged 2 moved as one body. The undoped stacks' and crystalline oxides' values were calculated beforehand in the DFT code, with the same PAW files. A threshold shift is the vacuum step of a blank, which is the same stack with a layer of HfO₂, less this stack's.", "check_against_measurements": "This method missed its check: for six elements, differences between mean shifts were 0.32 V off, where 0.25 was allowed and predicting no change gives 0.44. That supports a large change's direction, and not its size. The other quantities are unchecked. Measured with Al alone, in other stacks: +40 mV for each 10¹⁴/cm² (Suarez-Segovia et al., IEEE Electron Device Letters), and +0.12 V for 0.56 nm of its oxide (Zheng et al., IEEE Transactions on Electron Devices, 2022). No measured shift was compared for Ra.", "limits": "There is no silicon channel, gate metal or fixed charge, and the layer was put at the interface by hand. The potentials have no explicit long-range electrostatics. PET-MAD's energies favour large dipoles more than r²SCAN's do, so it probably exaggerates differences between layers. The slab's free faces can set its gap. The melt's height is fixed by an assumed volume for each oxide, which the added thickness mostly repeats.", "note": "This is one small glass. Its step scatters from glass to glass by 0.6 to 1.2 V, depending on the layer, so only the mean of many is a prediction. A state's shares are as the DFT code divides it among the atoms, and another division would give other shares.", "zero_of_the_shifts": "The blank only adds HfO₂ to HfO₂, which should shift nothing, yet its vacuum step lies 0.26 ± 0.05 V from that of the stack with no layer, for an unknown cause. So the zero of these shifts is unsure by about that much, and those from the blank were mostly more negative than the measured ones.", "threshold_shift_of_all_cells_V": {"mean": -0.494, "standard_error": 0.077, "cells": 127, "mean_from_the_stack_with_no_layer": -0.227}, "r2SCAN": {"vacuum_step_hafnia_less_silica_eV": -1.747, "slab_gap_eV": 4.081, "highest_filled_state_shares": {"O": 0.96, "Si": 0.0, "Hf": 0.04, "Al": 0.0, "Ra": 0.01}, "lowest_empty_state_shares": {"O": 0.41, "Si": 0.0, "Hf": 0.58, "Al": 0.0, "Ra": 0.0}, "threshold_shift_V": 0.831, "largest_force_left_eV_per_angstrom": 0.542, "dopants": {"Al": {"effective_coordination_number": 3.66, "oxygen_bond_angstrom": 1.758, "share_of_its_oxygens_on_Si": 0.77, "share_of_its_oxygens_on_Hf": 0.23}, "Ra": {"effective_coordination_number": 5.94, "oxygen_bond_angstrom": 2.788, "share_of_its_oxygens_on_Si": 0.25, "share_of_its_oxygens_on_Hf": 0.92}}, "Si_O_Si_bridges": 39, "oxygens_on_one_Si": 18, "O_O_bonds": 0}, "structure_from_the_learned_potentials": {"cell_angstrom": [10.5, 10.5, 30.0], "elements": "O O O O O O O O O O Si O O Si O Si O Si Si Si O O Si O Si Si O O O O O O O O O Si Si Si Si O O O O Si Si Si Si O O O O O O Si O Si Si Si O Si Si O O O Si O O O O O O O O O Hf O O Hf O O O O Hf Hf O Hf Hf O O O O O O O Hf Hf Hf O O O Hf O O O O Hf O O O O O Hf Hf O O O O Hf O O O Hf Hf O O Hf Hf O O O Hf O Hf O O Hf Hf O Hf O Hf O O O Al O Al O Ra O O Al O O Ra Ra O Ra Al O O O", "tags": "111111010110011001101100110001111110100000001100101011010100010101000000212212122222111121121111122112211112221212222211212122112222211111212211111111111111111111", "positions_angstrom": [[3.116, 4.813, 12.896], [9.949, 8.957, 14.931], [9.304, 0.125, 11.112], [1.366, 0.592, 10.415], [9.382, 6.14, 11.673], [6.301, 2.552, 14.417], [4.453, 9.65, 7.127], [7.874, 2.155, 12.253], [8.537, 1.467, 6.678], [8.196, 7.621, 10.201], [3.944, 4.168, 11.654], [7.376, 3.233, 5.365], [0.946, 4.693, 7.367], [3.818, 9.723, 14.54], [5.53, 10.452, 10.855], [6.876, 3.673, 9.289], [5.668, 2.308, 6.89], [4.701, 9.271, 11.654], [1.502, 2.218, 10.695], [7.638, 4.477, 6.406], [7.514, 4.798, 10.293], [6.96, 2.116, 9.788], [7.037, 1.801, 6.15], [3.736, 7.984, 9.186], [6.859, 2.506, 15.943], [10.464, 10.341, 9.927], [4.227, 7.091, 6.779], [0.634, 2.072, 6.958], [2.06, 8.692, 7.26], [9.822, 0.996, 13.539], [5.433, 3.587, 12.142], [4.115, 5.481, 10.639], [0.276, 8.686, 11.802], [0.085, 2.478, 11.548], [4.847, 9.603, 13.278], [10.15, 5.696, 7.391], [6.839, 3.216, 12.989], [1.544, 3.213, 7.696], [5.978, 0.838, 9.537], [6.539, 0.26, 5.773], [0.088, 8.867, 9.093], [5.784, 6.479, 8.756], [7.687, 3.846, 7.904], [4.573, 2.698, 8.016], [8.524, 8.297, 14.453], [4.727, 6.884, 9.959], [0.469, 8.68, 7.511], [9.09, 5.178, 6.266], [5.304, 7.805, 11.184], [5.279, 3.87, 8.931], [8.126, 8.624, 12.954], [10.352, 9.984, 6.735], [2.91, 2.88, 11.318], [9.346, 1.476, 12.061], [9.738, 0.863, 8.865], [2.003, 5.563, 13.756], [5.798, 6.813, 7.148], [8.592, 6.06, 10.179], [4.536, 1.378, 8.972], [9.944, 0.983, 7.265], [3.575, 8.362, 7.597], [1.948, 7.121, 13.517], [6.461, 5.6, 6.319], [9.927, 0.477, 16.671], [6.073, 9.755, 6.99], [3.1, 9.136, 11.562], [9.519, 5.755, 8.884], [6.605, 8.215, 6.838], [3.15, 3.108, 7.355], [6.627, 10.364, 8.406], [1.504, 2.949, 9.284], [10.481, 7.232, 6.994], [4.73, 1.317, 22.817], [1.013, 1.288, 18.519], [1.228, 8.038, 24.207], [1.226, 9.292, 22.624], [0.199, 8.39, 18.22], [6.477, 5.454, 23.107], [4.274, 8.529, 15.599], [1.23, 6.567, 22.819], [6.476, 4.079, 24.577], [8.224, 9.294, 22.624], [9.978, 5.455, 23.107], [4.73, 2.787, 24.209], [8.869, 6.672, 14.528], [4.619, 2.611, 20.742], [10.04, 10.16, 18.578], [9.934, 5.343, 20.964], [8.228, 6.57, 22.817], [10.493, 2.893, 20.535], [6.354, 0.249, 20.9], [1.231, 4.041, 22.627], [6.525, 5.424, 20.948], [5.894, 8.045, 20.721], [4.762, 6.439, 20.366], [4.659, 9.541, 20.271], [1.306, 1.298, 20.504], [2.98, 1.639, 24.634], [2.978, 4.08, 24.585], [1.001, 2.226, 15.54], [8.659, 3.664, 20.532], [9.973, 1.64, 24.634], [2.98, 6.89, 24.635], [6.602, 1.08, 16.764], [3.061, 0.275, 20.977], [9.897, 2.459, 17.256], [2.964, 5.649, 21.066], [6.477, 9.33, 24.582], [8.228, 1.322, 22.808], [4.728, 6.569, 22.815], [5.603, 6.322, 18.458], [9.976, 0.204, 23.108], [5.824, 9.679, 16.403], [6.477, 6.888, 24.634], [9.978, 6.89, 24.633], [4.734, 9.293, 22.622], [4.725, 4.042, 22.626], [2.978, 0.204, 23.107], [3.55, 7.994, 19.693], [8.689, 1.974, 18.804], [1.227, 1.317, 22.824], [6.321, 4.531, 18.682], [4.73, 8.038, 24.207], [10.256, 0.012, 20.649], [2.978, 9.331, 24.576], [8.228, 2.788, 24.203], [0.361, 0.209, 14.906], [6.726, 2.842, 20.151], [8.228, 4.046, 22.621], [6.482, 1.637, 24.631], [8.227, 8.039, 24.208], [9.976, 4.082, 24.578], [6.48, 0.202, 23.106], [7.389, 8.68, 15.594], [4.539, 4.194, 19.528], [1.36, 4.6, 20.42], [6.867, 0.921, 19.045], [8.328, 4.723, 18.875], [1.228, 2.79, 24.211], [8.109, 9.836, 18.704], [2.979, 5.452, 23.111], [9.973, 9.332, 24.579], [5.506, 9.638, 18.328], [10.397, 4.314, 16.663], [9.124, 8.167, 11.605], [4.775, 1.424, 19.16], [1.805, 8.594, 12.552], [2.252, 5.0, 15.287], [3.364, 2.588, 17.148], [0.402, 4.831, 13.705], [1.612, 4.979, 18.588], [0.806, 3.957, 15.252], [7.779, 4.46, 13.355], [8.428, 2.775, 15.983], [9.126, 6.523, 17.132], [2.601, 7.155, 17.397], [2.193, 9.79, 14.128], [8.403, 7.801, 20.48], [9.18, 5.454, 13.274], [4.313, 0.443, 15.508], [6.074, 3.59, 16.91], [2.62, 2.89, 20.583]]}, "structure_after_r2SCAN": {"cell_angstrom": [10.5, 10.5, 30.0], "elements": "O O O O O O O O O O Si O O Si O Si O Si Si Si O O Si O Si Si O O O O O O O O O Si Si Si Si O O O O Si Si Si Si O O O O O O Si O Si Si Si O Si Si O O O Si O O O O O O O O O Hf O O Hf O O O O Hf Hf O Hf Hf O O O O O O O Hf Hf Hf O O O Hf O O O O Hf O O O O O Hf Hf O O O O Hf O O O Hf Hf O O Hf Hf O O O Hf O Hf O O Hf Hf O Hf O Hf O O O Al O Al O Ra O O Al O O Ra Ra O Ra Al O O O", "tags": "111111010110011001101100110001111110100000001100101011010100010101000000212212122222111121121111122112211112221212222211212122112222211111212211111111111111111111", "positions_angstrom": [[3.271, 4.701, 12.909], [9.918, 9.089, 14.904], [9.463, 0.109, 11.136], [1.467, 0.57, 10.302], [9.436, 6.086, 11.621], [6.578, 2.307, 14.325], [4.453, 9.65, 7.127], [8.056, 2.166, 12.137], [8.537, 1.467, 6.678], [8.207, 7.597, 10.196], [4.091, 4.115, 11.65], [7.376, 3.233, 5.365], [0.946, 4.693, 7.367], [3.859, 9.554, 14.544], [5.574, 10.457, 10.868], [6.876, 3.673, 9.289], [5.668, 2.308, 6.89], [4.746, 9.263, 11.65], [1.639, 2.181, 10.662], [7.638, 4.477, 6.406], [7.511, 4.791, 10.289], [6.957, 2.117, 9.771], [7.037, 1.801, 6.15], [3.736, 7.984, 9.186], [7.093, 2.123, 15.855], [10.528, 10.357, 9.892], [4.227, 7.091, 6.779], [0.634, 2.072, 6.958], [2.06, 8.692, 7.26], [9.97, 1.069, 13.558], [5.585, 3.537, 12.148], [4.196, 5.462, 10.661], [0.348, 8.59, 11.797], [0.267, 2.44, 11.551], [4.902, 9.446, 13.29], [10.15, 5.696, 7.391], [7.018, 3.143, 12.961], [1.544, 3.213, 7.696], [5.978, 0.838, 9.537], [6.539, 0.26, 5.773], [0.088, 8.867, 9.093], [5.784, 6.479, 8.756], [7.687, 3.846, 7.904], [4.573, 2.698, 8.016], [8.622, 8.275, 14.339], [4.737, 6.882, 9.96], [0.469, 8.68, 7.511], [9.09, 5.178, 6.266], [5.329, 7.802, 11.164], [5.279, 3.87, 8.931], [8.184, 8.647, 12.865], [10.352, 9.984, 6.735], [3.065, 2.836, 11.239], [9.515, 1.47, 12.07], [9.738, 0.863, 8.865], [2.156, 5.541, 13.683], [5.798, 6.813, 7.148], [8.598, 6.038, 10.18], [4.536, 1.378, 8.972], [9.944, 0.983, 7.265], [3.575, 8.362, 7.597], [2.158, 7.079, 13.372], [6.461, 5.6, 6.319], [10.429, 0.453, 16.796], [6.073, 9.755, 6.99], [3.146, 9.213, 11.534], [9.519, 5.755, 8.884], [6.605, 8.215, 6.838], [3.15, 3.108, 7.355], [6.627, 10.364, 8.406], [1.504, 2.949, 9.284], [10.481, 7.232, 6.994], [5.309, 0.641, 22.754], [1.888, 0.253, 18.579], [1.806, 7.362, 24.143], [1.804, 8.616, 22.56], [0.406, 7.958, 18.088], [7.055, 4.777, 23.043], [4.219, 8.332, 15.597], [1.809, 5.89, 22.756], [7.055, 3.402, 24.513], [8.802, 8.618, 22.56], [10.556, 4.779, 23.043], [5.308, 2.11, 24.145], [9.089, 6.699, 14.388], [5.187, 1.867, 20.678], [10.46, 9.809, 18.504], [10.504, 4.637, 20.905], [8.806, 5.893, 22.753], [11.043, 2.133, 20.532], [6.767, -0.291, 20.802], [1.809, 3.364, 22.563], [7.162, 4.762, 20.912], [6.496, 7.37, 20.663], [5.346, 5.735, 20.315], [5.239, 8.786, 20.203], [1.91, 0.527, 20.472], [3.558, 0.962, 24.571], [3.556, 3.403, 24.522], [1.127, 2.317, 15.61], [9.22, 2.966, 20.472], [10.551, 0.964, 24.57], [3.558, 6.214, 24.571], [6.902, 0.653, 16.595], [3.724, -0.391, 20.936], [10.118, 2.593, 17.275], [3.45, 4.965, 20.962], [7.056, 8.654, 24.519], [8.806, 0.646, 22.745], [5.306, 5.892, 22.752], [6.368, 5.671, 18.454], [10.554, -0.472, 23.044], [5.892, 9.393, 16.312], [7.055, 6.211, 24.57], [10.556, 6.214, 24.569], [5.312, 8.617, 22.558], [5.303, 3.365, 22.562], [3.556, -0.472, 23.043], [4.132, 7.248, 19.614], [9.224, 1.369, 18.829], [1.805, 0.64, 22.76], [6.847, 3.82, 18.639], [5.308, 7.362, 24.143], [10.735, -0.607, 20.648], [3.556, 8.655, 24.512], [8.806, 2.112, 24.139], [0.496, 0.225, 14.929], [7.273, 2.221, 20.162], [8.806, 3.37, 22.557], [7.061, 0.961, 24.568], [8.805, 7.362, 24.144], [10.554, 3.405, 24.515], [7.058, -0.475, 23.043], [7.407, 8.423, 15.457], [5.11, 3.625, 19.574], [1.878, 3.809, 20.364], [7.359, 0.346, 18.947], [8.932, 3.894, 18.67], [1.806, 2.113, 24.148], [8.524, 9.256, 18.65], [3.557, 4.775, 23.048], [10.551, 8.655, 24.516], [5.895, 9.131, 18.242], [10.291, 4.466, 16.401], [9.197, 8.138, 11.556], [5.351, 1.027, 18.944], [1.883, 8.573, 12.51], [2.367, 5.069, 15.243], [3.568, 2.183, 17.248], [0.575, 4.813, 13.599], [1.674, 3.799, 18.407], [0.933, 4.019, 15.216], [7.931, 4.395, 13.389], [8.657, 2.422, 16.011], [8.785, 6.484, 16.997], [2.624, 6.669, 17.479], [2.249, 9.727, 14.114], [9.083, 7.146, 20.416], [9.338, 5.402, 13.233], [4.433, 0.25, 15.496], [6.292, 3.157, 16.836], [3.184, 2.178, 20.523]]}, "run_times": ["melt and quench of 2 cells with the learned potential PET-MAD, 64 runs (162 atoms): 1,942 to 4,843 s each on 4 vCPUs (AMD EPYC, Intel Xeon).", "r²SCAN relaxation, 128 runs (162 atoms): 213 to 3,487 s each on 16 vCPUs (AMD EPYC, Intel Xeon).", "HSE06 single point, 4 runs (162 atoms): 489 to 642 s each on 16 vCPUs (AMD EPYC)."]}